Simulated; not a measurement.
{"formula": "TlHoTe2", "space_group": "R-3m", "property": "electric field gradients and quadrupole couplings", "method": {"name": "r²SCAN+rVV10", "program": "our DFT code", "known_error": "In our tests on 74 crystals, 83 quadrupole couplings of various elements lay typically 10% from the measured ones, and within 25% four times in five, though small ones can be far off."}, "notes": ["The gradients are for atoms at rest. Vzz is the tensor's principal value of largest size.", "Spin–orbit coupling is left out, which can move the gradients at and beside Tl and Te. In our tests it moved some heavy elements' by next to nothing, and Bi's in Bi₂Se₃ by over half.", "We haven't compared a gradient at Tl with measurement, so the known error doesn't cover it.", "The remaining notes are on the crystal's structure and ground state.", "Ho is calculated as trivalent, with its 4f electrons held in the core, so their moment and levels are left out. Its PAW file is pslibrary's, regenerated with an added f projector that was set by agreement with VASP.", "Without spin–orbit coupling, a narrow gap in r²SCAN+rVV10 of a compound of Sb, Te, Hg or Tl can be too wide as well as too narrow.", "With spin–orbit coupling a gap in r²SCAN+rVV10 is usually too narrow, so it needn't be nearer the real one than the gap without.", "The ground state's values with spin–orbit coupling are our DFT code's without it, plus the changes that VASP finds in r²SCAN, since our DFT code can't add it with our PAW files that hold 4f electrons in the core."], "caution": "The crystal's structure or ground state is in some doubt; see the notes after the results.", "values": {"sites": {"Tl": {"Vzz_1e21_V_per_m2": -3.42, "asymmetry": 0.0}, "Ho": {"Vzz_1e21_V_per_m2": null}, "Te": {"Vzz_1e21_V_per_m2": 3.54, "asymmetry": 0.0, "Vzz_axis": "along c"}}}, "structure": {"cell": {"a": 4.384, "c": 24.277}, "sites": [["Tl", "3a", 0, 0, 0], ["Ho", "3b", 0, 0, 0.5], ["Te", "6c", 0, 0, 0.238]], "relaxed_in": "r²SCAN+rVV10", "starting_structure": "a calculated one from the Materials Project"}, "ground_state": {"method": "r²SCAN+rVV10", "program": "our DFT code", "energy_above_hull_meV_per_atom": 0, "magnetic_order_without_4f_moments": "none"}, "notes_on_the_results": {"notes": ["In 10²¹ V/m², Vzz comes out as −0.97 (asymmetry 0.00) at Ho. That isn't given as a value, since the 4f electrons are frozen as a round shell, which leaves out their own gradient.", "By Löwdin's projections, Te's p orbital along the axis of Vzz holds 1.50 electrons, and the two across it 1.54 each on average. These counts move charge from anions to cations, so they compare only between sites with like neighbours, and to about 0.03 electron. In our tests an imbalance of under 0.2 electron followed the gradient poorly.", "The remaining notes are on the crystal's structure and ground state.", "The ground state's band edges weren't searched for again with spin–orbit coupling, so its gap with that may be too wide."]}, "run_times": {"this_property": ["Our DFT code, r²SCAN+rVV10 single point with electric field gradients (4 atoms, 338 k-points): 8 s on 4 vCPUs (AMD EPYC).", "Our DFT code, r²SCAN+rVV10 single point (4 atoms, 338 k-points): 11 s on 4 vCPUs (AMD EPYC).", "Together these used 76 vCPU-seconds."]}}